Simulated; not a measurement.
{"material": "Fm-3m Co₂FeAl(100) on Pnma SrRuO₃(010)", "family": "joints between two conductors", "design": {"substrate": "SrRuO3", "film": "Co2FeAl", "fit": 1}, "method": "One abrupt interface between two stoichiometric slabs in vacuum, at 0 K, with the film strained to the substrate. Indices are on the axes of each space group's standard setting. Each crystal was relaxed beforehand in r²SCAN+rVV10 in VASP. The learned potential PET-MAD ranked its faces and endings, and with D3 chose the arrangement, and but for magnetic metals and some other magnets set the film's thinning and inner displacements and each slab's far face, which DFT holds as they are. r²SCAN+rVV10 in our DFT code (PAW, 480 eV, dipole correction) relaxed up to 6 Å on each side of the interface, and the same atoms of each slab alone, for up to three pairs of endings. The values are those of the pair with the highest work of separation less the cost of its two cuts, which is the potential's less what the bare slabs gain in DFT.", "check_against_measurements": {"summary": "The works were compared with published values for 30 pairs. The 6 pairs of solid elements, whose values rest on estimated surface energies, were 0.27 J/m² off (root mean square), but the 24 of a metal on a carbide, nitride or boride, mostly measured as liquid drops and then raised by 28% (the median by which the solid metals' calculated surface energies exceed their liquids' measured surface tensions), were 1.3 J/m² too high on average, and their differences hardly beat predicting none (1.15 against 1.26 J/m²). The work functions of 41 faces, nearly all of elements, were 0.31 eV off, and 0.11 eV too low on average. Works between other compounds, and the distance, are unchecked. About a fifth of the library was added after this comparison: most of its magnets, ordered alloys and semimetals, every crystal of over 24 atoms, and those with Pr, Nd or a noble gas.", "properties": {"work of separation": {"bar": "missed, with an error in a change of 1.18 J/m², against a bar of 0.45 and 1.44 for predicting no change", "least_change_taken_as_resolved": "1.45 J/m²"}, "contact potential": {"bar": "missed, with an error in a change of 0.41 eV, against a bar of 0.30 and 0.82 for predicting no change", "least_change_taken_as_resolved": "0.45 eV"}}}, "warnings": ["Nothing tests how far the two crystals would react in time, or whether this interface could be grown. Other faces, endings or oxygen contents can give very different values."], "substrate": {"formula": "SrRuO3", "space_group": "Pnma", "lattice_lengths_A": [5.531, 7.848, 5.568], "face": "(010)", "cells_in_the_ending": 1, "outer_planes_before_relaxing": "Ru₂O₂, O₂ at 0.5 Å, Sr₂O₂ at 2.2 Å", "on_the_relaxed_bare_face": "each element's outermost atom lies at a depth of 0.0 Å for O, 0.3 Å for Ru and 2.1 Å for Sr", "bare_work_function_eV": 4.78}, "film": {"formula": "Co2FeAl", "space_group": "Fm-3m", "lattice_lengths_A": [5.644, 5.644, 5.644], "face": "(100)", "cells_in_the_ending": 1, "outer_planes_before_relaxing": "FeAl, Co₂ at 1.4 Å, FeAl at 2.8 Å", "on_the_relaxed_bare_face": "each element's outermost atom lies at a depth of 0.0 Å for Al, 0.1 Å for Fe and 1.4 Å for Co", "note": "The lattice lengths are the unstrained crystal's, and the bare levels the strained film's.", "bare_work_function_eV": 4.08}, "fit": "2 cells of Co₂FeAl(100) on 1 of SrRuO₃(010), with [010] along [100], in 30.8 Å² and 70 atoms; the film is strained by −1.3% and −2.0% in the plane and +1.8% along its normal", "values": {"work_of_separation_J_per_m2": 4.38, "shortest_distance_across_A": 1.8, "contact_potential_eV": -0.69}, "standard_errors": {}, "definitions": {"work_of_separation_J_per_m2": "The energy to part the interface into two relaxed slabs, with the film still strained.", "shortest_distance_across_A": "The shortest distance between an atom of the substrate and one of the film.", "contact_potential_eV": "The film's work function less the substrate's, on the bare faces that join."}, "search": ["the learned potential PET-MAD, with D3's dispersion, relaxed 32 placings of 4 pairs of endings, and has a work of separation of 5.35 J/m² for this one", "SrRuO₃ ends, before relaxing and in one cell of its face, in Ru₂O₂, O₂ at 0.5 Å, Sr₂O₂ at 2.2 Å", "Co₂FeAl ends, before relaxing and in one cell of its face, in FeAl, Co₂ at 1.4 Å, FeAl at 2.8 Å", "the potential has no spin, and was given Ni in place of Co and Cr in place of Fe", "in the search, ferromagnetic SrRuO₃ kept its bulk's structure throughout", "in the search, ferromagnetic Co₂FeAl kept its bulk's structure throughout"], "other_endings": [], "bonding": "shortest distance across 1.80 Å (Al–O, the film's atom first); contacts within 1.17 times their covalent radii and 0.7 Å of both atoms' shortest: Al–O 6.5 per nm² at 1.80–1.87 Å, Fe–O 6.5 per nm² at 1.90–1.98 Å, Al–Ru 6.5 per nm² at 2.53–2.54 Å, Fe–Ru 6.5 per nm² at 2.58–2.60 Å, Co–Ru 6.5 per nm² at 3.09 Å", "structure": {"cell_A": [[5.532, 0.0, 0.0], [0.0, 5.568, 0.0], [0.0, 0.0, 38.4]], "symbols": "Sr Sr O O O O Ru Ru O O Sr Sr O O O O Ru Ru O O Sr Sr O O O O Ru Ru O O Co Co Fe Al Co Co Fe Al Co Co Fe Al Co Co Fe Al Co Co Fe Al Co Co Fe Al Co Co Fe Al Co Co Fe Al Co Co Fe Al Co Co Fe Al", "substrate_atoms": 30, "positions_from_the_learned_potential_A": [[5.41, 2.77, 6.9], [2.64, 0.02, 6.9], [2.79, 3.09, 6.9], [0.02, 5.26, 6.9], [3.99, 1.23, 8.63], [1.22, 1.55, 8.63], [0.0, 0.0, 8.86], [2.77, 2.78, 8.86], [1.54, 4.34, 9.08], [4.31, 4.01, 9.08], [0.12, 2.8, 10.82], [2.89, 5.55, 10.82], [2.75, 2.48, 10.82], [5.51, 0.31, 10.82], [4.31, 4.01, 12.56], [1.54, 4.34, 12.56], [2.77, 2.78, 12.78], [0.0, 0.0, 12.78], [1.22, 1.55, 13.01], [3.99, 1.23, 13.01], [5.41, 2.77, 14.74], [2.64, 0.02, 14.74], [2.79, 3.09, 14.74], [0.02, 5.26, 14.74], [3.99, 1.23, 16.48], [1.22, 1.55, 16.48], [0.0, 0.0, 16.71], [2.77, 2.78, 16.71], [1.54, 4.34, 16.93], [4.31, 4.01, 16.93], [5.41, 0.02, 31.5], [2.65, 0.02, 31.5], [4.03, 1.41, 30.07], [4.03, 4.2, 30.07], [2.65, 0.02, 28.63], [5.41, 0.02, 28.63], [4.03, 4.2, 27.19], [4.03, 1.41, 27.19], [5.41, 0.02, 25.76], [2.65, 0.02, 25.76], [4.03, 1.41, 24.32], [4.03, 4.2, 24.32], [2.65, 0.02, 22.88], [5.41, 0.02, 22.88], [4.03, 4.2, 21.45], [4.03, 1.41, 21.45], [5.41, 0.02, 20.01], [2.65, 0.02, 20.01], [4.03, 1.41, 18.57], [4.03, 4.2, 18.57], [2.65, 2.81, 31.5], [5.41, 2.81, 31.5], [1.27, 4.2, 30.07], [1.27, 1.41, 30.07], [5.41, 2.81, 28.63], [2.65, 2.81, 28.63], [1.27, 1.41, 27.19], [1.27, 4.2, 27.19], [2.65, 2.81, 25.76], [5.41, 2.81, 25.76], [1.27, 4.2, 24.32], [1.27, 1.41, 24.32], [5.41, 2.81, 22.88], [2.65, 2.81, 22.88], [1.27, 1.41, 21.45], [1.27, 4.2, 21.45], [2.65, 2.81, 20.01], [5.41, 2.81, 20.01], [1.27, 4.2, 18.57], [1.27, 1.41, 18.57]], "relaxed_positions_A": [[5.41, 2.77, 6.9], [2.64, 0.02, 6.9], [2.79, 3.09, 6.9], [0.02, 5.26, 6.9], [3.99, 1.23, 8.63], [1.22, 1.55, 8.63], [0.0, 0.0, 8.86], [2.77, 2.78, 8.86], [1.54, 4.34, 9.08], [4.31, 4.01, 9.08], [0.12, 2.8, 10.82], [2.89, 5.55, 10.82], [2.75, 2.48, 10.82], [5.51, 0.31, 10.82], [4.31, 4.01, 12.55], [1.55, 4.35, 12.56], [2.76, 2.78, 12.78], [-0.01, 0.01, 12.78], [1.19, 1.57, 12.97], [3.96, 1.22, 12.97], [5.41, 2.79, 14.76], [2.65, 0.0, 14.75], [2.77, 3.02, 14.7], [-0.01, 5.34, 14.71], [3.92, 1.21, 16.57], [1.15, 1.59, 16.59], [-0.05, 0.01, 16.85], [2.73, 2.78, 16.85], [1.57, 4.41, 16.72], [4.36, 3.93, 16.77], [5.51, -0.0, 31.47], [2.74, -0.0, 31.47], [4.12, 1.39, 30.03], [4.12, 4.17, 30.03], [2.74, -0.0, 28.59], [5.51, -0.0, 28.59], [4.12, 4.17, 27.16], [4.12, 1.39, 27.16], [5.51, -0.0, 25.72], [2.74, -0.0, 25.72], [4.12, 1.39, 24.28], [4.12, 4.17, 24.28], [2.74, -0.0, 22.85], [5.51, -0.0, 22.84], [4.12, 4.17, 21.41], [4.13, 1.39, 21.42], [5.51, 0.01, 19.93], [2.74, 0.01, 19.97], [4.07, 1.34, 18.54], [4.18, 4.12, 18.55], [2.74, 2.78, 31.47], [5.51, 2.78, 31.47], [1.36, 4.17, 30.03], [1.36, 1.39, 30.03], [5.51, 2.78, 28.59], [2.74, 2.78, 28.59], [1.36, 1.39, 27.16], [1.36, 4.17, 27.16], [2.74, 2.78, 25.72], [5.51, 2.78, 25.72], [1.36, 4.17, 24.28], [1.36, 1.39, 24.28], [5.51, 2.78, 22.85], [2.74, 2.78, 22.84], [1.36, 1.39, 21.42], [1.36, 4.17, 21.41], [2.74, 2.77, 19.94], [5.51, 2.77, 19.99], [1.4, 4.22, 18.6], [1.29, 1.46, 18.45]], "largest_force_eV_per_A": 0.076}, "run_times": ["structure search with the learned potential PET-MAD and D3 (70 atoms): 162 s on 16 vCPUs (AMD EPYC).", "r²SCAN+rVV10 relaxation of a slab in our DFT code, 3 runs (30 to 70 atoms): 76 to 1,292 s each on 16 vCPUs (AMD EPYC, Intel Xeon).", "r²SCAN+rVV10 single point of a slab in our DFT code, 3 runs (30 to 70 atoms): 82 to 334 s each on 16 vCPUs (Intel Xeon)."]}